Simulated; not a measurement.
{"formula": "LaNi2ZnAl4", "space_group": "Immm", "property": "relaxed structure and formation energy", "method": {"name": "r²SCAN", "program": "dft", "known_error": "On alloys and other crystals with few anions or none in our tests, it missed measured formation enthalpies by 0.05 eV per atom and volumes by 1.5% on average. Its competing phases and elements may have used any of our builds. Put on one zero, their energies agreed within 0.13 meV per atom in nine of ten, but about one magnetic run in fifty ended in another state."}, "notes": ["A learned potential took the relaxation's first steps, and DFT finished it. No distortion of lower symmetry was looked for, except any that an order of spins or orbitals brings, so the crystal may be unstable against one.", "The hull is built from a list of measured and predicted phases of these elements, in the same method. Most of those were relaxed by a learned potential and then loosely by DFT, which in a few left the potential's cell as it was.", "In our tests the cohesive energies of 22 transition metals missed by 0.4 eV per atom on average, and a compound carries its elements' errors in proportion.", "The states at the Fermi level are averaged over about 0.1 eV.", "Our list of phases has no other structure of this formula, so none was compared."], "values": {"formation_energy_eV_per_atom": -0.575, "energy_above_hull_meV_per_atom": 34, "cohesive_energy_eV_per_atom": 4.21, "band_gap_eV": 0.0, "states_at_fermi_level_per_eV_per_atom": 0.36, "unenhanced_sommerfeld_coefficient_mJ_per_K2_per_mol_of_atoms": 0.84, "density_g_per_cm3": 5.29, "volume_Å3_per_atom": 16.86, "magnetic_order": "none", "dimensions_of_bonding": 3, "is_polar": false, "nearest_neighbours_Å": {"Ni–Zn": 2.32, "Ni–Al": 2.4, "La–Ni": 3.2}, "neighbours": {"La": "4 Ni at 3.20 Å, 12 Al (8 at 3.34 and 4 at 3.53 Å), 2 Zn at 3.52 Å and 2 La at 3.97 Å", "Ni": "1 Zn at 2.32 Å, 6 Al (2 at 2.40 and 4 at 2.51 Å) and 2 La at 3.20 Å", "Zn": "2 Ni at 2.32 Å (180° apart), 8 Al at 2.84 Å and 2 La at 3.52 Å", "Al": "3 Ni (1 at 2.40 and 2 at 2.51 Å), 4 Al (1 at 2.64, 2 at 2.78 and 1 at 3.10 Å), 2 Zn at 2.84 Å and 3 La (2 at 3.34 and 1 at 3.53 Å)"}, "shortest_distances_of_other_pairs_Å": {"Ni–Ni": 3.97, "Zn–Zn": 3.97}, "lowest_mixture_of_other_formulas": [{"formula": "LaZn2Al2", "space_group": "I4/mmm", "share_of_atoms": 0.312, "formation_energy_eV_per_atom": -0.507, "structure_is_from": "the Materials Project"}, {"formula": "NiAl", "space_group": "Pm-3m", "share_of_atoms": 0.25, "formation_energy_eV_per_atom": -0.676, "structure_is_from": "the Materials Project"}, {"formula": "LaNi2Al5", "space_group": "Immm", "share_of_atoms": 0.25, "formation_energy_eV_per_atom": -0.636, "structure_is_from": "the Materials Project"}, {"formula": "LaNi2Al3", "space_group": "Cmcm", "share_of_atoms": 0.188, "formation_energy_eV_per_atom": -0.654, "structure_is_from": "the Materials Project"}], "energy_above_that_mixture_meV_per_atom": 34}, "structure": {"cell": {"a": 3.972, "b": 7.033, "c": 9.654}, "sites": [["La", "2a", 0, 0, 0], ["Ni", "4j", 0.5, 0, 0.2594], ["Zn", "2d", 0.5, 0, 0.5], ["Al", "8l", 0, 0.1875, 0.3395]], "relaxed_in": "r²SCAN", "before_relaxation": {"source": "a calculated one, made by putting other elements into a structure from the Materials Project or the Crystallography Open Database and relaxing it with the learned potential PET-OMat", "space_group": "Immm", "cell": {"a": 3.951, "b": 7.116, "c": 9.692}, "sites": [["La", "2a", 0, 0, 0], ["Ni", "4j", 0.5, 0, 0.2565], ["Zn", "2d", 0.5, 0, 0.5], ["Al", "8l", 0, 0.1872, 0.3423]]}}, "notes_on_the_results": {"notes": ["The formation energy is relative to double hcp La, ferromagnetic fcc Ni, hcp Zn and fcc Al.", "No lower state came from starting with parallel or opposed spins."]}, "run_times": {"relaxation_and_ground_state": ["The learned potential PET-OMat, first guess at the structure, which DFT may not use (8 atoms): 9 s on 4 vCPUs (AMD EPYC).", "r²SCAN single point, 7 runs (8 atoms): from 7 s (288 k-points, light settings) to 22 s (288 k-points, spin-polarised, light settings) on 4 vCPUs (AMD EPYC), summing to 99 s.", "r²SCAN single point, 4 runs (16 atoms, 144 k-points, spin-polarised, light settings): 8 to 11 s each on 16 vCPUs (AMD EPYC), summing to 40 s.", "r²SCAN relaxation, 2 runs (8 atoms): 10 s (288 k-points, 6 steps) and 12 s (675 k-points, 3 steps) on 16 vCPUs (AMD EPYC).", "r²SCAN single point with band energies (8 atoms, 320 k-points, bands at 286 k-points): 9 s on 16 vCPUs (AMD EPYC).", "Together these used 26 vCPU-minutes."]}}